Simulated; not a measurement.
{"formula": "BiMnO3", "space_group": "Pnma", "property": "Bader charges", "method": {"name": "r²SCAN+U (U = 1.7 eV on Mn), with Bader's analysis of the density", "program": "our DFT code", "known_error": "In our tests on over 100 crystals, our DFT code's and VASP's mean charges of an element differed by 0.01 e in the median, and by about 0.3 e at most, in perchlorates, where our DFT code's match a calculation with all the electrons."}, "notes": ["A Bader charge is not an oxidation state: in a salt it's usually smaller, and in an alloy it also counts how the atoms share the space.", "Our own script averages the atoms' charges, and gives any maximum of the density on a bond between two like atoms of a non-metal or metalloid to those atoms.", "The values leave out spin–orbit coupling.", "The remaining notes are on the crystal's structure and ground state.", "In our tests on oxides, the gap in r²SCAN with a U missed measured ones by 0.5 eV on average, and was about as often too wide as too narrow.", "r²SCAN+U can choose the wrong magnetic order, or give one to a crystal that really has none."], "structure": {"cell": {"a": 5.671, "b": 7.669, "c": 5.569}, "sites": [["Bi", "4c", 0.0389, 0.25, 0.4972], ["Mn", "4a", 0, 0, 0], ["O", "4c", 0.4715, 0.25, 0.6014], ["O", "8d", 0.2116, 0.5457, 0.6713]], "relaxed_in": "r²SCAN+U (U = 1.7 eV on Mn)", "starting_structure": "a calculated one from the Materials Project"}, "values": {"mean_charges_e": {"Bi": 1.96, "Mn": 1.81, "O": -1.26}, "mean_basin_volumes_Å3": {"Bi": 16.6, "Mn": 7.9, "O": 12.0}}, "ground_state": {"method": "r²SCAN+U", "program": "our DFT code", "energy_above_hull_meV_per_atom": 32, "magnetic_order": "ferromagnetic"}, "notes_on_the_results": {"notes": ["The remaining notes are on the crystal's structure and ground state.", "Another structure of this formula, one from the Materials Project in space group C2/c, lies 11 meV per atom below the crystal."]}, "run_times": {"this_property": ["Our DFT code, r²SCAN+U single point with Bader charges (20 atoms, 160 k-points, spin-polarised): 46 s on 16 vCPUs (AMD EPYC)."]}}